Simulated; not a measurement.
{"formula": "LaIrSb2", "space_group": "Cmmm", "property": "electric field gradients and quadrupole couplings", "method": {"name": "r²SCAN+rVV10", "program": "dft", "known_error": "These runs use's own PAW data, which differ from the ground state's."}, "notes": ["The gradients are for atoms at rest. Vzz is the tensor's principal value of largest size. A coupling is the size of eQVzz/h, for the isotope's tabulated quadrupole moment Q (Stone, IAEA, INDC(NDS)-0833, 2021).", "Spin–orbit coupling is left out, which can move the gradients at and beside Ir and Sb. In our tests it moved some heavy elements' by next to nothing, and Bi's in Bi₂Se₃ by over half."], "caution": "Some of these results are doubtful; see the notes after them.", "values": {"sites": {"La": {"Vzz_1e21_V_per_m2": 3.12, "asymmetry": 0.32, "isotope": "139La", "quadrupole_coupling_size_MHz": 15.6, "highest_NQR_line_MHz": 3.3}, "Ir": {"Vzz_1e21_V_per_m2": 37.2, "asymmetry": 0.4, "Vzz_axis": "along a (towards a neighbouring La)", "isotope": "191Ir", "quadrupole_coupling_size_MHz": 735, "highest_NQR_line_MHz": 377}, "Sb": {"Vzz_1e21_V_per_m2": 26.4, "asymmetry": 0.3, "isotope": "121Sb", "quadrupole_coupling_size_MHz": 347, "highest_NQR_line_MHz": 102}}}, "structure": {"cell": {"a": 5.858, "b": 7.995, "c": 4.306}, "sites": [["La", "2a", 0, 0, 0], ["Ir", "2b", 0.5, 0, 0], ["Sb", "4j", 0, 0.3045, 0.5]], "relaxed_in": "r²SCAN+rVV10", "starting_structure": "a calculated one from the Alexandria database"}, "ground_state": {"method": "r²SCAN+rVV10", "program": "dft", "energy_above_hull_meV_per_atom": 99, "magnetic_order": "none"}, "notes_on_the_results": {"notes": ["By Löwdin's projections in the DFT code, Ir's d orbitals hold 8.24 electrons, and dxy + dx²−y² − (dxz + dyz)/2 − dz² is −0.20, with z along the axis of Vzz. These counts move charge from anions to cations, so they compare only between sites with like neighbours, and to about 0.03 electron. A positive imbalance makes Vzz more positive, but uneven p orbitals, which aren't counted, often outweigh it.", "The gradient at Ir is less sure than the known error says.", "At La and Sb, a coarser mesh of k-points may change the gradient by up to a quarter, or by 0.04 × 10²¹ V/m² where it is small."]}, "run_times": {"this_property": ["r²SCAN+rVV10 single point with electric field gradients (4 atoms, 10,108 k-points): 2.7 min on 4 vCPUs (Intel Xeon).", "r²SCAN+rVV10 single point with electric field gradients on a coarser k-mesh as a check (4 atoms, 3,920 k-points): 44 s on 4 vCPUs (Intel Xeon).", "r²SCAN+rVV10 single point (4 atoms, 2,112 k-points): 9 s on 16 vCPUs (AMD EPYC).", "Together these used 16 vCPU-minutes."]}}